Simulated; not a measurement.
{"property": "binding energies and charge levels of a defect pair", "host": "Hf₀.₅Zr₀.₅O₂ in hafnia's polar orthorhombic form, with Hf and Zr in alternate (001) planes", "formula": "HfZrO4", "space_group": "Pc", "defect": "Al on a site of Zr next to Ti on a site of Hf", "symbol": "Al_Zr–Ti_Hf", "method": "The defects' values and the gaps are calculated by DFT, and not measured. The main ones are the hybrid HSE06's, with PBE0's and r²SCAN's beside them where those were obtained. The program is the DFT code, a plane-wave PAW code, at 420 eV, with one mean-value k-point in each supercell. In every functional the cell is held at r²SCAN's lattice, and the host's sites and the distances between them are r²SCAN's. At each charge r²SCAN relaxed many starts in the small cell (sites, bonds made or broken, spins and random moves), and the best of those in the main cell. HSE06 then relaxed the best few at the charges that might be stable, with further starts where a carrier might settle on one atom. PBE0, whose gap is wider, relaxed HSE06's lowest states again. Charged cells have Kumagai and Oba's correction (Phys. Rev. B 89, 195205), by our own code, with the static permittivity. Band edges are the perfect crystal's in the same functional, a hybrid's from a coarse mesh plus r²SCAN's change to a fine one, and they aren't shifted to the measured gap. As a check of the size, r²SCAN's lowest structures were relaxed again in the large cell. There is no spin–orbit coupling, dispersion term or vibrational energy. Each run's spin is collinear and fixed. Open shells with no net spin were tried only on dangling bonds in a covalent crystal, or where some moments had turned over by themselves. Holes on separate anions were mostly tried only with parallel spins, so their net spin is undecided.", "known_error": "Against 60 measured levels of pairs, most of them in Si and none a deep one in an oxide, this method's HSE06 missed by 0.09 eV on average and by at most 0.42, so close levels or spins may be in the wrong order, and 14 of the 60 came out metastable or at or beyond a band's edge. Against 18 measured binding energies HSE06 missed by 0.21 eV on average and by at most 0.74, nearly always binding too strongly. Other functionals' values weren't checked against measurements. Levels in wide-gap oxides and nitrides are probably less sure, since they move with the share of exact exchange. The large cell moved about 95% of r²SCAN's levels and bindings by 0.09 eV or less, though it tends to move a layered host's further. Searching 61 defects again, with three times the random moves, found a lower state in HSE06 for 5 of them, by 0.2 to 0.5 eV, and at 7 of 183 stable charges.", "definitions": "The two parts are nearest neighbours of their kinds of site, and an interstitial lies beside its partner or on an atom beside it. A binding energy is the separate parts' energy less the pair's, so it's positive where they attract. At a fixed charge the parts share it in the cheapest way that their counted states allow, which may leave a hole (h⁺) or an electron (e⁻) to the crystal. At a given Fermi level each has its own stable charge, and electrons come and go at that level. A neutral defect is the lowest of its neutral state and its charged ones with their carriers given to the crystal, at the band's edge or self-trapped. Each charge has the lowest sites, shape and spin that were found for it, so a level may join states on unlike sites. Levels are thermodynamic. Stable charges, structures and unlabelled values are HSE06's. A level at or just beyond an edge is of a localised state, and may lie inside the real gap, above all where HSE06's is too narrow. Another functional's values are for the same charges, from its own valence band, and may lie outside its own gap. They're left out where no such state was obtained in it, or its lowest isn't counted. A state isn't counted if a carrier has over 30% of its weight spread on the far half of the atoms, so shallow, hydrogen-like levels are missing, and such a donor or acceptor shows as charged across the gap. Nor is one in which the host breaks down at an extreme charge, by joining its anions with more holes than the parts bring or by further atoms leaving their sites, though most that have a milder charge's shape do count, as do most pairs with v_O at +2. Such states weren't searched in full. A state's energy is its cell's less the perfect cell's, with its electrons exchanged at the valence band's top and no reservoir for its atoms. Its nearest atoms are in Å from its middle. An atom's moment is the spin in its share of the cell, which can be a neighbour's dangling bond's. A small v is a vacancy.", "notes_with_values_in_HSE06_unless_they_name_another_method": ["At charges of +5 and above the search is much less sure in this polar host. In HSE06, like defects in polar HfO₂ and Hf₀.₅Zr₀.₅O₂ differed there by up to 2 eV.", "Some of these results are doubtful; see the notes after them."], "band_gap_eV": {"HSE06": 5.58, "PBE0": 6.35, "r2SCAN": 4.47}, "binding_energies": {"at_fixed_charge": [{"reaction": "Al_Zr(+1) + Ti_Hf(+1) → Al_Zr–Ti_Hf(+2)", "binding_eV": {"HSE06": 0.14, "PBE0": 0.14, "r2SCAN": 0.09, "r2SCAN_in_the_large_cell": 0.1}}, {"reaction": "Al_Zr(0) + Ti_Hf(+1) → Al_Zr–Ti_Hf(+1)", "binding_eV": {"HSE06": 0.22, "PBE0": 0.23, "r2SCAN": 0.19, "r2SCAN_in_the_large_cell": 0.18}}, {"reaction": "Al_Zr(0) + Ti_Hf(0) → Al_Zr–Ti_Hf(0)", "binding_eV": {"HSE06": 0.18, "PBE0": 0.18, "r2SCAN": 0.16, "r2SCAN_in_the_large_cell": 0.15}}, {"reaction": "Al_Zr(-1) + Ti_Hf(0) → Al_Zr–Ti_Hf(-1)", "binding_eV": {"HSE06": 0.24, "PBE0": 0.24, "r2SCAN": 0.2, "r2SCAN_in_the_large_cell": 0.19}}, {"reaction": "Al_Zr(-1) + Ti_Hf(-1) → Al_Zr–Ti_Hf(-2)", "binding_eV": {"HSE06": -0.02, "PBE0": -0.02, "r2SCAN": -0.03, "r2SCAN_in_the_large_cell": -0.06}}, {"reaction": "Al_Zr(-1) + Ti_Hf(-2) → Al_Zr–Ti_Hf(-3)", "binding_eV": {"HSE06": -0.13, "PBE0": -0.13, "r2SCAN": -0.12, "r2SCAN_in_the_large_cell": -0.17}}], "by_fermi_level_in_HSE06": [{"fermi_level": "the host's own trapped hole's", "reaction": "Al_Zr(+1) + Ti_Hf(+2) + e⁻ → Al_Zr–Ti_Hf(+2)", "doubt": "Undecided, since in HSE06 it would move by -1.4 eV with the rearranged states that aren't counted.", "binding_eV": {"HSE06": 0.06}}, {"fermi_level": "mid-gap", "reaction": "Al_Zr(-1) + Ti_Hf(0) → Al_Zr–Ti_Hf(-1)", "binding_eV": {"HSE06": 0.24}}, {"fermi_level": "the conduction band's bottom", "reaction": "Al_Zr(-1) + Ti_Hf(-2) → Al_Zr–Ti_Hf(-3)", "binding_eV": {"HSE06": -0.13}}], "between_neutral_defects_in_HSE06": {"binding_eV": {"HSE06": 0.18}, "with_their_carriers_in_the_crystal": []}}, "stable_charges_in_HSE06": [2, 1, 0, -1, -2, -3], "charge_transition_levels": [{"transition": "(+2/+1)", "above_valence_band_eV": {"HSE06": 0.44, "PBE0": 0.82, "r2SCAN": -0.2, "r2SCAN_in_the_large_cell": -0.19}, "below_conduction_band_in_HSE06_eV": 5.14}, {"transition": "(+1/0)", "above_valence_band_eV": {"HSE06": 0.58, "PBE0": 0.96, "r2SCAN": -0.03, "r2SCAN_in_the_large_cell": -0.03}, "below_conduction_band_in_HSE06_eV": 5.01}, {"transition": "(0/-1)", "above_valence_band_eV": {"HSE06": 0.96, "PBE0": 1.35, "r2SCAN": 0.31, "r2SCAN_in_the_large_cell": 0.31}, "below_conduction_band_in_HSE06_eV": 4.62}, {"transition": "(-1/-2)", "above_valence_band_eV": {"HSE06": 3.95, "PBE0": 4.34, "r2SCAN": 3.53, "r2SCAN_in_the_large_cell": 3.55}, "below_conduction_band_in_HSE06_eV": 1.63}, {"transition": "(-2/-3)", "above_valence_band_eV": {"HSE06": 5.19, "PBE0": 5.59, "r2SCAN": 4.32, "r2SCAN_in_the_large_cell": 4.33}, "below_conduction_band_in_HSE06_eV": 0.39}], "parts_alone": {"Al_Zr": {"stable_charges_in_HSE06": [1, 0, -1], "charge_transition_levels": [{"transition": "(+1/0)", "above_valence_band_eV": {"HSE06": 0.52, "PBE0": 0.9, "r2SCAN": -0.1, "r2SCAN_in_the_large_cell": -0.11}, "below_conduction_band_in_HSE06_eV": 5.06}, {"transition": "(0/-1)", "above_valence_band_eV": {"HSE06": 1.02, "PBE0": 1.4, "r2SCAN": 0.35, "r2SCAN_in_the_large_cell": 0.35}, "below_conduction_band_in_HSE06_eV": 4.56}]}, "Ti_Hf": {"stable_charges_in_HSE06": [2, 1, 0, -1, -2], "charge_transition_levels": [{"transition": "(+2/+1)", "above_valence_band_eV": {"HSE06": 0.42, "PBE0": 0.81, "r2SCAN": -0.24, "r2SCAN_in_the_large_cell": -0.24}, "below_conduction_band_in_HSE06_eV": 5.16}, {"transition": "(+1/0)", "above_valence_band_eV": {"HSE06": 0.53, "PBE0": 0.91, "r2SCAN": -0.06, "r2SCAN_in_the_large_cell": -0.06}, "below_conduction_band_in_HSE06_eV": 5.05}, {"transition": "(0/-1)", "above_valence_band_eV": {"HSE06": 3.7, "PBE0": 4.08, "r2SCAN": 3.3, "r2SCAN_in_the_large_cell": 3.29}, "below_conduction_band_in_HSE06_eV": 1.88}, {"transition": "(-1/-2)", "above_valence_band_eV": {"HSE06": 5.09, "PBE0": 5.48, "r2SCAN": 4.23, "r2SCAN_in_the_large_cell": 4.23}, "below_conduction_band_in_HSE06_eV": 0.5}]}}, "states": [{"method": "HSE06", "charge": 2, "stable_for_fermi_levels_eV": [0.0, 0.44], "net_spin_μB": 3, "structure": "One Ti lies on a 7-fold site of Hf, with 7 O at 1.92 to 2.19 Å. One Al lies 0.34 Å from a 7-fold site of Zr, with 6 O at 1.91 to 2.04 Å. Those two atoms are 3.53 Å apart. Its largest moments, in μB, are 0.85 on O, 0.82 on O, 0.59 on O, 0.40 on O and 0.11 on O.", "energy_eV": {"HSE06": 16876.725}, "of_which_Kumagai_Oba_correction_eV": -0.384, "nearest_atoms": ["Ti 0.30 1.03 -1.40", "Al -0.30 -1.03 1.40", "O -0.64 -2.07 2.96", "O -0.87 0.24 -0.09", "O 1.17 -0.11 2.25", "O -1.37 0.23 2.40", "O 1.26 -0.07 -2.69", "O 1.69 0.16 -0.34", "O 0.68 -2.44 0.45", "O -1.73 -2.04 0.50", "O -0.42 2.72 -2.14", "O 1.79 2.35 -2.10", "O -1.30 0.27 -2.60", "O 0.73 2.30 0.33"], "next_state_found": {"method": "HSE06", "higher_by_eV": {"HSE06": 0.01}, "net_spin_μB": 1, "structure": "One Ti lies on a 7-fold site of Hf, with 7 O at 1.92 to 2.18 Å. One Al lies 0.34 Å from a 7-fold site of Zr, with 6 O at 1.91 to 2.03 Å. Those two atoms are 3.52 Å apart. Its largest moments, in μB, are 0.85 on O, -0.82 on O, 0.60 on O, 0.40 on O and -0.10 on O. With opposed moments it may be a broken-symmetry stand-in, in which case the true spin state and the gaps to other spins may differ."}}, {"method": "HSE06", "charge": 1, "stable_for_fermi_levels_eV": [0.44, 0.58], "net_spin_μB": 2, "structure": "One Al lies 0.35 Å from a 7-fold site of Zr, with 6 O at 1.91 to 1.99 Å. One Ti lies on a 7-fold site of Hf, with 7 O at 1.84 to 2.35 Å. Those two atoms are 4.30 Å apart. Its largest moments, in μB, are 0.84 on O and 0.84 on O.", "energy_eV": {"HSE06": 16877.164}, "of_which_Kumagai_Oba_correction_eV": -0.235, "nearest_atoms": ["Al -1.67 -0.07 1.35", "Ti 1.67 0.07 -1.35", "O 0.44 1.03 -0.38", "O -1.99 -1.13 2.91", "O -2.72 1.19 2.39", "O 2.57 1.25 -2.63", "O -0.18 0.85 2.21", "O -2.29 1.12 -0.08", "O -0.67 -1.50 0.44", "O -3.10 -1.14 0.46", "O 1.98 -1.10 0.27", "O 2.90 1.18 -0.17", "O 0.66 -1.58 -2.07", "O 3.21 -1.13 -2.15", "O -0.04 0.88 -2.75"], "next_state_found": {"method": "HSE06", "higher_by_eV": {"HSE06": 0.04}, "net_spin_μB": 2, "structure": "One Al lies 0.37 Å from a 7-fold site of Zr, with 6 O at 1.90 to 1.98 Å. One Ti lies on a 7-fold site of Hf, with 7 O at 1.87 to 2.71 Å. Those two atoms are 4.31 Å apart. Its largest moments, in μB, are 0.84 on O and 0.80 on O."}}, {"method": "HSE06", "charge": 0, "stable_for_fermi_levels_eV": [0.58, 0.96], "net_spin_μB": 1, "structure": "One Al lies 0.36 Å from a 7-fold site of Zr, with 6 O at 1.91 to 1.98 Å. One Ti lies on a 7-fold site of Hf, with 7 O at 1.88 to 2.60 Å. Those two atoms are 4.29 Å apart. Its largest moments, in μB, are 0.84 on O.", "energy_eV": {"HSE06": 16877.74}, "of_which_Kumagai_Oba_correction_eV": 0, "nearest_atoms": ["Al -1.66 0.05 1.36", "Ti 1.66 -0.05 -1.36", "O 0.70 -1.50 -2.08", "O 0.47 1.10 -0.44", "O -1.96 -1.00 2.93", "O -0.16 0.96 2.19", "O -2.69 1.31 2.41", "O 2.03 -1.00 0.32", "O -2.28 1.25 -0.06", "O -0.65 -1.37 0.44", "O -3.08 -1.00 0.49", "O 2.53 1.28 -2.62", "O 3.30 -1.02 -2.13", "O 2.94 1.31 -0.13", "O -0.14 1.12 -2.82"], "next_state_found": {"method": "HSE06", "higher_by_eV": {"HSE06": 0.12}, "net_spin_μB": 1, "structure": "One Al lies 0.34 Å from a 7-fold site of Zr, with 6 O at 1.91 to 2.04 Å. One Ti lies on a 7-fold site of Hf, with 7 O at 1.83 to 2.56 Å. Those two atoms are 3.57 Å apart. Its largest moments, in μB, are 0.81 on O and 0.11 on O."}}, {"method": "HSE06", "charge": -1, "stable_for_fermi_levels_eV": [0.96, 3.95], "net_spin_μB": 0, "structure": "One Al lies on a 7-fold site of Zr, with 6 O at 1.90 to 2.12 Å. One Ti lies on a 7-fold site of Hf, with 7 O at 1.88 to 2.69 Å. Those two atoms are 4.20 Å apart.", "energy_eV": {"HSE06": 16878.704}, "of_which_Kumagai_Oba_correction_eV": 0.361, "nearest_atoms": ["Al -1.64 -0.03 1.31", "Ti 1.64 0.03 -1.31", "O 0.67 -1.39 -2.06", "O 0.44 1.20 -0.44", "O -2.04 -0.93 2.94", "O -0.63 -1.44 0.50", "O 2.07 -0.89 0.34", "O -3.20 -0.93 0.48", "O -0.19 1.01 2.20", "O -2.30 1.28 -0.06", "O 2.47 1.37 -2.60", "O 3.27 -0.93 -2.12", "O -2.74 1.40 2.42", "O 2.90 1.41 -0.10", "O -0.24 1.24 -2.82"], "next_state_found": {"method": "HSE06", "higher_by_eV": {"HSE06": 0.09}, "net_spin_μB": 0, "structure": "One Al lies on a 7-fold site of Zr, with 6 O at 1.90 to 2.16 Å. One Ti lies on a 7-fold site of Hf, with 6 O at 1.85 to 2.21 Å. Those two atoms are 4.12 Å apart."}}, {"method": "HSE06", "charge": -2, "stable_for_fermi_levels_eV": [3.95, 5.19], "net_spin_μB": 1, "structure": "One Al lies on a 7-fold site of Zr, with 6 O at 1.91 to 2.12 Å. One Ti lies on a 7-fold site of Hf, with 6 O at 2.02 to 2.19 Å. Those two atoms are 4.11 Å apart. Its largest moments, in μB, are 0.89 on Ti.", "energy_eV": {"HSE06": 16882.659}, "of_which_Kumagai_Oba_correction_eV": 0.836, "nearest_atoms": ["Al -1.64 -0.01 -1.24", "Ti 1.64 0.01 1.24", "O -0.32 1.10 -0.42", "O -2.03 -0.94 0.40", "O -0.62 -1.42 -2.07", "O -3.19 -0.93 -2.06", "O 2.06 -0.95 2.96", "O 0.63 -1.59 0.52", "O -2.35 1.31 -2.60", "O 2.51 1.38 -0.07", "O 0.14 1.05 2.30", "O 3.24 -1.03 0.33", "O -2.79 1.37 -0.12", "O 2.80 1.43 2.45", "O 0.37 1.29 -2.86"], "next_state_found": {"method": "HSE06", "higher_by_eV": {"HSE06": 0.05}, "net_spin_μB": 1, "structure": "One Al lies on a 7-fold site of Zr, with 6 O at 1.90 to 2.10 Å. One Ti lies 0.32 Å from a 7-fold site of Hf, with 6 O at 1.97 to 2.26 Å. Those two atoms are 3.53 Å apart. Its largest moments, in μB, are 0.89 on Ti."}}, {"method": "HSE06", "charge": -3, "stable_for_fermi_levels_eV": [5.19, 5.58], "net_spin_μB": 2, "structure": "One Al lies on a 7-fold site of Zr, with 6 O at 1.91 to 2.12 Å. One Ti lies on a 7-fold site of Hf, with 7 O at 2.11 to 2.65 Å. Those two atoms are 4.03 Å apart. Its largest moments, in μB, are 1.61 on Ti.", "energy_eV": {"HSE06": 16887.851}, "of_which_Kumagai_Oba_correction_eV": 1.451, "nearest_atoms": ["Al -1.61 -0.04 -1.22", "Ti 1.61 0.04 1.22", "O -2.01 -0.96 0.41", "O -0.60 -1.43 -2.07", "O -0.25 1.05 -0.38", "O -3.17 -0.95 -2.05", "O -2.32 1.29 -2.59", "O 0.62 -1.68 0.50", "O -2.75 1.35 -0.11", "O 2.09 -0.95 3.08", "O 0.07 1.04 2.38", "O 3.29 -1.07 0.29", "O 2.68 1.46 -0.13", "O 2.80 1.48 2.48", "O 0.40 1.25 -2.85"], "next_state_found": {"method": "HSE06", "higher_by_eV": {"HSE06": 0.07}, "net_spin_μB": 2, "structure": "One Al lies 0.31 Å from a 7-fold site of Zr, with 6 O at 1.87 to 2.10 Å. One Ti lies on a 7-fold site of Hf, with 7 O at 2.13 to 2.54 Å. Those two atoms are 3.65 Å apart. Its largest moments, in μB, are 1.63 on Ti."}}, {"method": "HSE06", "charge": -4, "stable_for_fermi_levels_eV": null, "net_spin_μB": 1, "structure": "One Ti lies on a 7-fold site of Hf, with 7 O at 2.10 to 2.69 Å. One Al lies on a 7-fold site of Zr, with 6 O at 1.90 to 2.11 Å. Those two atoms are 4.09 Å apart. Its largest moments, in μB, are 1.60 on Ti and -0.37 on Zr. With opposed moments it may be a broken-symmetry stand-in, in which case the true spin state and the gaps to other spins may differ.", "energy_eV": {"HSE06": 16893.664}, "of_which_Kumagai_Oba_correction_eV": 2.16}, {"method": "HSE06", "charge": -5, "stable_for_fermi_levels_eV": null, "net_spin_μB": 2, "structure": "One Al lies on a 7-fold site of Zr, with 6 O at 1.88 to 2.13 Å. One Ti lies 0.58 Å from a 7-fold site of Hf, with 6 O at 2.15 to 2.48 Å and 1 Zr at 2.87 Å. Those two atoms are 4.48 Å apart. Of the host's other atoms, these have drawn together: Zr–O from 3.23 to 2.30 Å. Its largest moments, in μB, are 1.49 on Ti.", "energy_eV": {"HSE06": 16899.628}, "of_which_Kumagai_Oba_correction_eV": 3.042}, {"method": "HSE06", "charge": -6, "stable_for_fermi_levels_eV": null, "net_spin_μB": 1, "structure": "One Al lies between the sites, with 4 O at 1.75 to 1.81 Å. One Ti lies 0.63 Å from a 7-fold site of Hf, with 6 O at 2.08 to 2.60 Å. Those two atoms are 3.48 Å apart. Of the host's other atoms, these have drawn together: O–Hf from 3.45 to 2.74 Å and Zr–O from 3.23 to 2.45 Å. Its largest moments, in μB, are 1.07 on Ti.", "energy_eV": {"HSE06": 16905.286}, "of_which_Kumagai_Oba_correction_eV": 3.734}, {"method": "HSE06", "charge": -7, "stable_for_fermi_levels_eV": null, "net_spin_μB": 2, "structure": "One Ti lies on a 7-fold site of Hf, with 7 O at 2.13 to 2.41 Å. One Al lies on a 7-fold site of Zr, with 6 O at 1.91 to 2.05 Å. Those two atoms are 3.35 Å apart. Of the host's other atoms, these have drawn together: Hf–Hf from 3.77 to 3.02 Å, Hf–O from 3.45 to 2.75 Å, Zr–O from 3.23 to 2.38 Å and O–Zr from 3.23 to 2.49 Å. Of the host's other atoms, these have drawn apart: Hf–O from 2.25 to 3.02 Å. Its largest moments, in μB, are 1.62 on Ti.", "energy_eV": {"HSE06": 16911.461}, "of_which_Kumagai_Oba_correction_eV": 5.063}], "search": {"charges_tried": [-7, -6, -5, -4, -3, -2, -1, 0, 1, 2], "r2SCAN_relaxations_in_the_small_cell": 650, "r2SCAN_relaxations_in_the_main_cell": 96, "HSE06_relaxations": 55}, "host_crystal": {"lattice": "relaxed in r²SCAN", "primitive_cell_Å": ["0.0000 5.0513 0.0000", "-0.0078 0.0000 5.0786", "5.2656 0.0000 -0.0080"], "atoms_Å": ["Hf 0.1747 1.1744 0.0010", "Zr 5.1052 3.8692 2.5347", "Zr 2.4724 1.1821 2.5387", "Hf 2.8075 3.8769 -0.0031", "O 0.6838 2.1651 1.8207", "O 4.5383 2.8609 4.3656", "O 1.9054 2.1904 4.3696", "O 3.3166 2.8862 1.8166", "O 1.2180 4.8622 3.8199", "O 4.0558 0.1906 1.2611", "O 1.4230 4.8608 1.2651", "O 3.8508 0.1891 3.8159"], "static_permittivity_in_r2SCAN_xx_yy_zz": [20.5, 25.8, 24.5], "supercells": {"small": {"atoms": 96, "nearest_image_Å": 10.5}, "main": {"atoms": 144, "nearest_image_Å": 12.5, "matrix": [[-2, 1, -1], [1, -2, -1], [-1, -2, 1]], "k_point": [0.188, 0.187, -0.25]}, "large": {"atoms": 312, "nearest_image_Å": 16}}}, "notes_on_the_results": {"notes_with_values_in_HSE06_unless_they_name_another_method": ["Al_Zr–Ti_Hf(+2) has another spin within 0.1 eV, so its spin is undecided.", "Al_Zr–Ti_Hf(+1) has a state in which atoms of the host have joined or left their sites to take the further holes, which isn't counted. It would lie under the less positive charges for a Fermi level below 1.27 eV. The state that is given lies 1.00 eV above it.", "Al_Zr–Ti_Hf(+2) has a state in which atoms of the host have joined or left their sites to take the further holes, which isn't counted. It would lie under the less positive charges for a Fermi level below 1.05 eV. The state that is given lies 1.18 eV above it.", "As the cell gives it, Al_Zr would also take the charge -5 within 0.5 eV of the conduction band. That isn't counted, as those electrons may be the host's own, and so may those of any level as near to that band.", "Al_Zr(+1) has a state in which atoms of the host have joined or left their sites to take the further holes, which isn't counted. It would lie under the less positive charges for a Fermi level below 1.30 eV. The state that is given lies 1.07 eV above it.", "Al_Zr(+2) has a state in which atoms of the host have joined or left their sites to take the further holes, which isn't counted. It would lie under the less positive charges for a Fermi level below 1.14 eV.", "Ti_Hf(+2) has a state in which atoms of the host have joined or left their sites to take the further holes, which isn't counted. It would lie under the less positive charges for a Fermi level below 1.00 eV. The state that is given lies 1.04 eV above it.", "Ti_Hf(+3) has a state in which atoms of the host have joined or left their sites to take the further holes, which isn't counted. It would lie under the less positive charges for a Fermi level below 0.73 eV.", "In HSE06 the host traps a hole by itself, 0.34 eV from the band's edge, so a further one that a defect holds no more than 0.05 eV deeper isn't counted."]}, "run_times": ["search of many r²SCAN relaxations, four at a time, in the small cell, 12 runs (96 atoms): 1,635 to 5,763 s each on 16 vCPUs (AMD EPYC).", "r²SCAN relaxation, in the main cell, 97 runs: 68 to 579 s each on 8 vCPUs (AMD EPYC, Intel Xeon).", "HSE06 band edges, in the primitive cell (12 atoms): 27 s on 32 vCPUs (AMD EPYC).", "r²SCAN band edges, in the primitive cell, 2 runs (12 atoms): 9 to 48 s each on 32 vCPUs (AMD EPYC).", "HSE06 relaxation, in the main cell, 55 runs: 7 to 48 s each on one H100.", "r²SCAN relaxation, in the large cell: 78 s on 32 vCPUs (AMD EPYC).", "r²SCAN relaxation, in the large cell, 6 runs: 7 to 14 s each on one H100.", "PBE0 relaxation, in the main cell, 7 runs: 6 to 25 s each on one H100.", "PBE0 band edges, in the primitive cell (12 atoms): 24 s on 32 vCPUs (AMD EPYC)."]}